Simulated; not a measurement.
{"formula": "Sc2ZrN", "space_group": "Immm", "property": "surface energy and work function", "of": {"face": "(0 0 1)", "termination": "Sc, with ZrN at 1.52 Å beneath it as cut"}, "method": {"name": "r²SCAN on a slab", "program": "dft", "known_error": "In our r²SCAN tests, work functions were 0.2 eV too low on average and up to 0.7 (37 faces of 16 crystals), and five elements' mean surface energies within 21% of measurement; compounds' are untested."}, "notes": ["The surface stress is rough: in our test on one face of a metal, it went from 0.8 to 1.9 N/m with the mesh and the thickness.", "The cut breaks 27.2 Sc–Sc (3.40 Å) and 13.6 Sc–Zr (3.48 Å) bonds per nm², for the two new faces together.", "The slab is bare and stoichiometric. A learned potential (PET-OMat) chose its cut and starting positions, from which r²SCAN relaxed it. A reconstruction may have been missed, and no other thickness was tried."], "values": {"surface_energy_J_per_m2": 1.39, "work_function_eV": 3.27, "tensile_surface_stress_averaged_over_directions_N_per_m": 1.0, "outer_atoms_move_out_from_slab_middle_A": {"Sc": -0.06}}, "structure": {"cell": {"a": 3.282, "b": 4.475, "c": 9.999}, "sites": [["Sc", "4i", 0, 0, 0.3481], ["Zr", "2a", 0, 0, 0], ["N", "2d", 0.5, 0, 0.5]], "relaxed_in": "r²SCAN", "starting_structure": "a calculated one from the Alexandria database", "slab": {"atoms": 12, "thickness_A": 15.0, "surface_cell": {"a": 3.28, "b": 4.47, "gamma": 90.0}}}, "ground_state": {"method": "r²SCAN", "program": "dft", "energy_above_hull_meV_per_atom": 106, "magnetic_order": "none"}, "run_times": {"this_property": ["The learned potential PET-OMat, first guess at the structure, which DFT may not use (4 atoms): 8 s on 4 vCPUs (Intel Xeon).", "The learned potential PET-OMat, screening and relaxations of candidate slabs, 3 runs (at most 112 atoms): from 25 s (1 face) to 3.0 min (14 faces) on 16 vCPUs, summing to 3.9 min.", "r²SCAN relaxation in a fixed cell (12 atoms, 99 k-points, cell with vacuum, 5 steps): 23 s on 4 vCPUs (AMD EPYC 9R45).", "r²SCAN relaxation in a fixed cell, 3 runs (cell with vacuum): from 49 s (20 atoms, 81 k-points, 7 steps) to 84 s (32 atoms, 44 k-points, 7 steps) on 16 vCPUs (Intel Xeon), summing to 3.5 min.", "r²SCAN single point, 5 runs: from 37 s (8 atoms, 1,360 k-points) to 83 s (12 atoms, 221 k-points, cell with vacuum) on 4 vCPUs, summing to 5.1 min.", "r²SCAN single point, 3 runs (cell with vacuum): from 27 s (20 atoms, 169 k-points) to 1.8 min (32 atoms, 85 k-points) on 16 vCPUs, summing to 2.8 min.", "Together these used 3.1 vCPU-hours.", "These runs were for 4 cuts of its faces together."]}}